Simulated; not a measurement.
{"formula": "VCr3", "space_group": "Fm-3m", "property": "magnetic ground state among collinear orders", "method": {"name": "r²SCAN", "program": "dft", "known_error": "On metals of V to Ni other than oxides and halides in our tests, it told rightly whether a magnet has a net moment or is an antiferromagnet in 82 of 96, made strong magnets' net moments 14% too large on average, and gave moments to 13 of 22 that have no magnetic order. Its competing phases and elements may have used any of our builds. Put on one zero, their energies agreed within 0.13 meV per atom in nine of ten, but about one magnetic run in fifty ended in another state."}, "notes": ["The moments are spins alone, and a site's is that within a sphere whose radius is about 0.4 of its atom's shortest bond.", "A label such as Cr1 counts that element's sites, in the structure's order.", "Moments that are too large can reverse the polarisation's sign, as they do in iron.", "r²SCAN puts the magnetic metals Cr, Fe and Co too low in energy beside many of their compounds, so one that has been made can seem unstable, most of all where that element is among its competing phases.", "In our tests r²SCAN made most magnetic metals' net moments too large, a few by over half. A weak moment can be several times too large, and even a large one may not be real."], "caution": "Some of these results are doubtful; see the notes after them.", "values": {"magnetic_order": "ferrimagnetic", "kind_of_order_is_decided_in_this_method": true, "net_moment_μB_per_formula_unit": 0.49, "magnetisation_T": 0.11, "site_moments_μB": {"V": -1.41, "Cr1": -2.29, "Cr2": 2.13}, "spin_polarisation_at_fermi_level_percent": -57, "list_of_orders": [{"order": "the ground state's order (spins opposed in all of the Cr2–V pairs at 2.55 Å)", "energy_meV_per_magnetic_atom": -171}, {"order": "no moments", "energy_meV_per_magnetic_atom": 0}]}, "structure": {"cell": {"a": 5.898}, "sites": [["V", "4a", 0, 0, 0], ["Cr", "4b", 0.5, 0.5, 0.5], ["Cr", "8c", 0.25, 0.25, 0.25]], "relaxed_in": "r²SCAN", "starting_structure": "a calculated one from the Alexandria database"}, "ground_state": {"method": "r²SCAN", "program": "dft", "energy_above_hull_meV_per_atom": 37}, "notes_on_the_results": {"notes": ["By their coarse meshes of k-points, the list's energies can be several meV off.", "The polarisation is averaged over about 0.1 eV, and is negative since it favours the minority spin.", "Spins are opposed in all of the Cr1–Cr2 pairs at 2.55 Å and in all of the Cr2–V pairs at 2.55 Å.", "This is the lowest state found from 21 collinear starts. The list's distances and energies, per V or Cr atom, are from rougher runs with fewer k-points, on one structure close to the final one. With the two compared states relaxed and with the full k-points, this state lies 93 meV per V or Cr atom below the state without moments."]}}